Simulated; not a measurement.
{"formula": "V2GeC", "space_group": "P6_3/mmc", "property": "the elastic constants, and the bulk, shear and Young's moduli", "method": {"name": "small strains, starting from the crystal as relaxed in revPBE", "program": "our DFT code", "run_in": "revPBE", "as_run": ["Our DFT code strained the relaxed crystal, in revPBE."], "in_general": "The cell is strained slightly along each independent direction, its atoms are relaxed, and the elastic constants are read from the stresses, in the ground state's own method and magnetic order. The moduli are Hill's means for a dense polycrystal at 0 K. They say how a perfect crystal gives at first, and nothing of when it yields or breaks. Our DFT code, VASP or ABINIT gives the forces and stresses, and our own scripts fit the constants to them. Outside our DFT code they also relax the atoms, and they correct VASP's stress for its cutoff."}, "notes": ["Our DFT code strained the relaxed crystal, in revPBE."], "values": {"bulk_modulus_in_GPa": 174, "shear_modulus_in_GPa": 99, "Young's_modulus_in_GPa": 250}, "structure": {"cell": {"a": 3.017, "c": 12.282}, "sites": [["V", "4f", "1/3", "2/3", 0.5873], ["Ge", "2c", "1/3", "2/3", 0.25], ["C", "2a", 0, 0, 0]], "relaxed_in": "revPBE", "starting_structure": "a calculated one from the Materials Project"}, "notes_on_the_results": {"notes": ["Elastic constants in GPa (atoms relaxed under strains of about 2%, x along a and y in the plane of a and b): C₁₁ = 286, C₁₂ = 113, C₁₃ = 125, C₃₃ = 272, C₄₄ = 132.", "A polycrystal, by Hill's mean: bulk modulus 174 GPa, shear modulus 99.1 GPa, Young's modulus 250 GPa, Poisson's ratio 0.26."]}, "run_times": {"this_calculation": ["Our DFT code, revPBE relaxation in a fixed cell for the elastic constants, 4 runs (8 atoms, 2,904 k-points): from 7 s (3 steps) to 83 s (5 steps) on 16 vCPUs, summing to 2.4 min."]}}